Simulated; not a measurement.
{"material": "amorphous SiO₂/largely crystalline HfO₂ with an oxide layer of 50% Mg and 50% W, at 3.6×10¹⁴ cations/cm²", "family": "thinner and thicker dipole layers between amorphous silica and largely crystalline hafnia", "design": {"dopant": "Mg", "codopant": "W", "share": 50, "cations": 4}, "added_cations_1e14_per_cm2": {"Mg": 1.81, "W": 1.81}, "method": "Learned potentials made this structure. NEP89 quenched the two films, and PET-MAD relaxed them, and then, with every mass set to 25 u, melted the middle of the stack at 5000 K, held it at 3200 K for 4.5 ps, cooled it to 1400 K in 9 ps and then to 100 K, and relaxed it. r²SCAN in our DFT code at 500 eV (PAW, Γ point, dipole correction) then relaxed it for up to 12 steps, towards 0.12 eV/Å. Atoms tagged 0 stayed where the potentials put them, and those tagged 2 moved as one body. The undoped stacks' and crystalline oxides' values were calculated beforehand in our DFT code, with the same PAW files. A threshold shift is the vacuum step of a blank, which is the same stack with a layer of HfO₂, less this stack's. The blank's layer has as many cations as this one. What HSE06 adds to the blank is taken from a blank with eight. No cell was tested for whether bonds still join the silica to the hafnia.", "check_against_measurements": {"summary": "At these doses this method failed its check, on La, Al and Y. With 4 cations their shifts from the blank were 0.165 V off (root mean square), where predicting no shift gives 0.166, and with 12 they were 0.37 V off, against 0.29. From the stack with no layer, which wasn't the check's zero, they were 0.05 and 0.20 V off. At both doses the three came out in the measured order, and differences between them were 0.04 and 0.31 V off, against 0.26 and 0.47 for predicting none. The measured values were interpolated or scaled from other doses. The other elements, and the gap, thickness and energy, are unchecked.", "properties": {}}, "limits": "There is no silicon channel, gate metal or fixed charge, and the layer was put at the interface by hand. The potentials have no explicit long-range electrostatics. PET-MAD's energies favour large dipoles more than r²SCAN's do, so it probably exaggerates differences between layers. The slab's free faces can set its gap. The melt's height is fixed by an assumed volume for each oxide, which the added thickness mostly repeats.", "zero_of_the_shifts": "The blank only adds HfO₂ to HfO₂, which should shift nothing, yet its vacuum step lies 0.21 ± 0.05 V from that of the stack with no layer, for an unknown cause. So the zero of these shifts is unsure by about that much, and those from the blank were mostly more negative than the measured ones.", "cells": 128, "threshold_shift_V": {"mean": -0.209, "standard_error": 0.069}, "added_thickness_angstrom": {"mean": 1.501, "standard_error": 0.024}, "slab_gap_r2SCAN_plus_HSE06_opening_eV": {"mean": 4.158, "standard_error": 0.045}, "energy_per_cation_from_crystalline_oxide_eV": {"mean": 0.182, "standard_error": 0.062}, "single_cells_shifts_V": [-0.54, -0.95, 0.09, 0.76, 0.63, -1.01, 0.23, -0.07, -0.08, -0.14, -0.04, 0.25, 0.39, 0.53, 0.16, 0.17, 0.16, -1.18, 1.13, -2.34, -0.06, -1.29, -2.02, -1.16, -1.25, -0.01, 0.19, -0.26, -0.74, -1.71, 0.4, -0.46, 0.43, -0.69, -0.28, -0.19, -0.11, 0.36, 0.16, -0.54, -0.79, 0.29, 0.12, -0.79, -0.05, 0.27, -0.98, -1.44, -1.84, 1.13, -1.66, -1.11, 1.45, -0.32, -0.47, -1.47, -0.89, -0.58, -0.21, -0.95, 1.16, -0.18, -0.38, -0.33, 0.58, -0.15, -1.87, 0.35, -0.24, 0.84, 0.24, 0.4, 0.91, -0.03, 0.29, -1.08, 0.37, -1.36, -0.32, 0.57, -0.52, 0.63, -0.66, -0.41, 0.19, -0.48, -0.42, -1.1, -0.41, 0.44, -0.07, 0.78, 0.66, 0.47, -0.69, -0.15, 0.1, -0.47, -0.09, -0.02, 0.16, -0.97, 1.57, 0.26, 0.38, -0.49, 0.54, -0.11, -0.49, -0.56, 0.31, -0.3, -2.4, -0.08, -1.19, 1.91, -0.69, -0.43, -0.66, -0.35, -0.82, -0.35, -0.95, 0.78, -0.02, 0.05, 1.56, 0.39], "report": "Means over 128 cells, each ± its standard error. Learned potentials melted, quenched and relaxed them, and r²SCAN relaxed their middles further.\nThreshold shift from the blank: −0.21 ± 0.07 V. Single cells scatter by 0.78 V, with quartiles of −0.67, −0.14 and +0.29 V.\nThat is a dipole of −0.15 ± 0.05 D for each added cation, counted positive where the hafnia's side is positive.\nFrom the stack with no layer, the shift would be +0.00 ± 0.06 V. At this dose that zero came nearer the measurements, on the three elements that were compared.\nFormal ionic charges on the same atoms, with no electronic screening, would give −0.16 ± 0.31 V from the blank.\nIn 4 of the cells, HSE06 at fixed atoms moves the shift by −0.02 ± 0.01 V. That isn't included.\nMeasured with Mg alone, in other stacks: −0.2 V (Ritzenthaler et al., ICICDT 2015) and −0.5 V (Sato et al., VLSI Symposium 2008), both at unknown doses.\nNo measured shift was compared for W.\nMg: effective coordination number 4.1, with Mg–O bonds of 2.01 Å. Of its oxygens, 44% also bind Si and 63% Hf. Its depths have a standard deviation of 1.9 Å.\nW: effective coordination number 4.5, with W–O bonds of 1.83 Å. Of its oxygens, 20% also bind Si and 64% Hf. Its depths have a standard deviation of 1.3 Å.\nAgainst the stack with no layer, Si–O–Si bridges change by −0.5 ± 0.2 a cell, and oxygens on just one Si by +1.0 ± 0.3. Against the blank, whose HfO₂ itself opens about two bridges, they change by +1.1 ± 0.2 and −2.2 ± 0.4.\nThickness added to the stack with no layer: +1.50 ± 0.02 Å. The melt was held 1.41 Å taller, by an assumed 39.0 Å³ for each added cation with its oxygen, so this thickness mostly repeats an input.\nGap of the whole slab: 4.16 ± 0.04 eV, against 5.13 in the blank. It is r²SCAN's mean of 3.06 eV, plus the 1.09 eV that HSE06 adds in 4 of the cells.\nIn r²SCAN the highest filled state lies 95% on O, with 33% in the two unmelted outer layers. In r²SCAN the lowest empty state lies 54% on W, 39% on O, 6% on Hf, with 1% in the two unmelted outer layers. A state's shares are as our DFT code divides it among the atoms, and another division would give other shares.\nEnergy to take in a cation from MgO (space group 225, relaxed in r²SCAN in VASP) and WO₃ (space group 14, relaxed in r²SCAN in VASP): +0.18 ± 0.06 eV. It includes what the fast quench leaves in the glass.\nThe blank's layer has as many cations as this one. What HSE06 adds to the blank is taken from a blank with eight. No cell was tested for whether bonds still join the silica to the hafnia.\nr²SCAN's root mean square force on the melted atoms was 0.17 eV/Å before it relaxed them. The largest force left in a cell has a median of 0.10 eV/Å, and is at most 2.25.", "run_times": ["melt and quench of 2 cells with the learned potential PET-MAD, 64 runs (156 atoms): 2,168 to 6,032 s each on 4 vCPUs (AMD EPYC, Intel Xeon).", "r²SCAN relaxation in our DFT code, 128 runs (156 atoms): 76 to 901 s each on 16 vCPUs (AMD EPYC, Intel Xeon).", "HSE06 single point in our DFT code, 4 runs (156 atoms): 387 to 695 s each on 16 vCPUs (AMD EPYC)."]}